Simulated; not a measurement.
{"formula": "BaWO4", "space_group": "I4_1/a", "property": "how the gap and the moments change with volume and pressure", "method": {"name": "a calculation under pressure, starting from the crystal as relaxed in r²SCAN+D4", "program": "our DFT code", "run_in": "r²SCAN+D4", "as_run": ["Our DFT code calculated the response to pressure, in r²SCAN+D4."], "in_general": "The crystal is held at 2% less and more volume, or 1% if its gap is narrow, with its shape and atoms relaxed, in the ground state's own method and magnetic order. The gap is that method's own, and not a hybrid's. No slope counts where the two sides differ widely, as when another band edge or spin state takes over. Our DFT code or VASP gives each cell's forces, stress, moments and levels. Our DFT code relaxes the atoms, and our own scripts do so for VASP, whose stress they correct for its cutoff. They also choose the cells and take differences."}, "notes": ["Our DFT code calculated the response to pressure, in r²SCAN+D4."], "values": {"gap's_slope_with_the_logarithm_of_the_volume_in_eV": 0.3, "gap's_slope_with_pressure_in_meV_per_GPa": -4.7, "least_direct_gap's_slope_with_the_logarithm_of_the_volume_in_eV": -0.21, "growth_of_the_moments_for_1%_more_volume_in_%": null, "bulk_modulus_under_hydrostatic_pressure_in_GPa": 65}, "structure": {"origin_choice": 2, "cell": {"a": 5.626, "c": 12.627}, "sites": [["Ba", "4a", 0, 0.25, 0.125], ["W", "4b", 0, 0.25, 0.625], ["O", "16f", 0.1263, 0.0195, 0.7039]], "relaxed_in": "r²SCAN+D4", "starting_structure": "a calculated one from the Materials Project"}, "notes_on_the_results": {"notes": ["Under pressure: with 2% less and more volume (steps of 0.02 in ln V), and the shape and atoms relaxed, the pressure changes by +1.36 and −1.23 GPa, which is a bulk modulus of 64.7 GPa. Each 1% of volume changes a by 0.27% and c by 0.46%.", "The r²SCAN+D4 gap changes by −6 meV when squeezed and by +6 meV when stretched, so dE/d ln V is 0.30 eV and dE/dP is −4.7 meV per GPa.", "The least direct gap changes by +5 meV when squeezed and by −4 meV when stretched, so its dE/d ln V is −0.21 eV and its dE/dP is 3.3 meV per GPa."]}, "run_times": {"this_calculation": ["Our DFT code, r²SCAN+D4 relaxation in a fixed cell, 7 runs (12 atoms, 200 k-points): from 6 s (1 step) to 16 s (5 steps) on 16 vCPUs, summing to 76 s.", "Our DFT code, r²SCAN+D4 single point with band energies, 3 runs (12 atoms, 4×4×4 k-mesh): from 7 s (bands at 24 k-points) to 21 s (bands at 44 k-points) on 4 vCPUs, summing to 37 s.", "Together these used 23 vCPU-minutes."]}}